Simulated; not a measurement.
{"formula": "Pt5InAs", "space_group": "P4/mmm", "property": "electron–phonon coupling and superconductivity", "method": {"name": "Harmonic phonons and their coupling to the electrons by linear response in PBEsol, with spin–orbit coupling, and then the isotropic Eliashberg equations, with an assumed μ* of 0.13, the conventional value (arXiv:cond-mat/9604124), which we take at the phonons' root mean square energy", "program": "dft", "known_error": "In our tests on 11 heavy superconductors it gave 0.4 to 3.4 times the measured transition temperatures, and typically 0.8 times."}, "notes": ["The mesh of phonons stands for a supercell 12 Å wide. The electrons' smearing of 0.4 eV, with which the phonons were calculated, can hide a weak charge-density wave. For the sums over the Fermi surface, the phonons and their coupling were interpolated onto a much denser mesh.", "A transition temperature of zero means that none was found down to 0.1 K.", "It's in PBEsol since we don't run r²SCAN's linear response with spin–orbit coupling."], "caution": "Some of these results are doubtful; see the notes after them.", "values": {"electron_phonon_coupling_lambda": 0.1, "lambda_by_the_element_that_moves": {"Pt": 0.09, "In": 0.01, "As": 0.01}, "three_lowest_branches_share_of_lambda_percent": 26, "most_strongly_coupled_share_of_the_zone_that_gives_half_of_lambda_percent": 37, "superconducting_temperature_K": 0.0, "superconducting_temperature_at_other_mu_star_K": {"0.10": 0, "0.16": 0}, "superconducting_temperature_anisotropic_K": 0.0, "sommerfeld_coefficient_with_phonon_enhancement_mJ_per_K2_per_mol_of_formula_units": 2.3, "states_of_both_spins_at_fermi_level_per_eV_per_atom": 0.12, "plasma_energy_eV": 2.8, "root_mean_square_fermi_speed_1e6_m_per_s": 0.63, "coupling_weighted_logarithmic_mean_phonon_energy_meV": 11, "coupling_weighted_root_mean_square_phonon_energy_meV": 13, "lambda_times_mean_square_phonon_energy_meV2": 19, "phonon_energy_below_which_half_of_lambda_lies_meV": 11, "highest_phonon_energy_meV": 30}, "structure": {"cell": {"a": 4.021, "c": 7.105}, "sites": [["Pt", "1a", 0, 0, 0], ["Pt", "4i", 0, 0.5, 0.2858], ["In", "1c", 0.5, 0.5, 0], ["As", "1b", 0, 0, 0.5]], "relaxed_in": "r²SCAN", "starting_structure": "a calculated one from the Materials Project"}, "ground_state": {"method": "r²SCAN", "program": "dft", "energy_above_hull_meV_per_atom": 0, "magnetic_order": "none"}, "notes_on_the_results": {"notes": ["The values aren't for the structure given, but for the one to which it relaxes again in PBEsol without spin–orbit coupling, where its volume is 1.5% smaller.", "The density of states is averaged over much less than 0.1 eV, and a mean over that range differs from it.", "With an eighth of the points on the mesh for the Fermi surface, λ comes out within 1%. The full mesh's density of states is within 3% of the converged one. The phonons' own mesh wasn't refined. At q = (0.5, 0, 0), q = (0.5, 0, 0.5), q = (0.5, 0.5, 0) and q = (0.5, 0.5, 0.5) in the reciprocal axes of the cell that is given, where a distortion would double the primitive cell, the phonons are merely interpolated, so an instability there could be missed."]}, "run_times": {"this_property": ["PBEsol single point, 2 runs (7 atoms): 5 s (72 k-points) and 11 s (720 k-points) on 4 vCPUs (AMD EPYC).", "PBEsol relaxation (7 atoms, 384 k-points, 5 steps): 17 s on 4 vCPUs (AMD EPYC).", "PBEsol+SOC DFPT electron–phonon coupling with its ground state, Boltzmann resistivity and Eliashberg equations (7 atoms, 486 k-points, 18-point q-mesh, 9,216-point fine k- and q-mesh): 21 min on 60 vCPUs (Intel Xeon).", "Together these used 21 vCPU-hours."]}}